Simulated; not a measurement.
{"formula": "Ba2Mg5In3", "space_group": "P-4m2", "property": "Bader charges", "method": {"name": "r²SCAN, with Bader's analysis of the density", "program": "our DFT code", "known_error": "In our tests on over 100 crystals, our DFT code's and VASP's mean charges of an element differed by 0.01 e in the median, and by about 0.3 e at most, in perchlorates, where our DFT code's match a calculation with all the electrons."}, "notes": ["Sites are numbered by element in the order of the structure's list, and are given only where an element's atoms differ by 0.05 e or more.", "A Bader charge is not an oxidation state: in a salt it's usually smaller, and in an alloy it also counts how the atoms share the space.", "Our own script averages the atoms' charges, and gives any maximum of the density on a bond between two like atoms of a non-metal or metalloid to those atoms.", "Electrons between the atoms, as in an electride, count as an atom's unless the density has a maximum there."], "values": {"mean_charges_e": {"Ba": 1.17, "Mg": 0.25, "In": -1.19}, "charges_of_unlike_sites_e": {"Mg1": 0.37, "Mg2": 0.35, "Mg3": 1.34, "Mg4": -0.41, "In1": -0.51, "In2": -1.54}, "mean_basin_volumes_Å3": {"Ba": 31.4, "Mg": 24.8, "In": 39.6}}, "structure": {"cell": {"a": 4.824, "c": 13.146}, "sites": [["Ba", "2g", 0, 0.5, 0.2661], ["Mg", "1a", 0, 0, 0], ["Mg", "1b", 0.5, 0.5, 0], ["Mg", "1c", 0.5, 0.5, 0.5], ["Mg", "2g", 0, 0.5, 0.8556], ["In", "1d", 0, 0, 0.5], ["In", "2g", 0, 0.5, 0.6335]], "relaxed_in": "r²SCAN", "starting_structure": "a calculated one from the Alexandria database"}, "ground_state": {"method": "r²SCAN", "program": "our DFT code", "energy_above_hull_meV_per_atom": 86, "magnetic_order": "none"}, "notes_on_the_results": {"notes": ["The remaining notes are on the crystal's structure and ground state.", "Another structure of this formula, one from Alexandria in space group Ibam, lies 45 meV per atom below the crystal."]}, "run_times": {"this_property": ["Our DFT code, r²SCAN single point with Bader charges (10 atoms, 300 k-points): 31 s on 4 vCPUs (Intel Xeon)."]}}